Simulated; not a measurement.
{"formula": "SrTiV2O8", "space_group": "P-3m1", "property": "electric field gradients and quadrupole couplings", "method": {"name": "r²SCAN", "program": "dft", "known_error": "In our tests on 74 crystals, 83 quadrupole couplings of various elements lay typically 10% from the measured ones, and within 25% four times in five, though small ones can be far off."}, "notes": ["The gradients are for atoms at rest. Vzz is the tensor's principal value of largest size. A coupling is the size of eQVzz/h, for the isotope's tabulated quadrupole moment Q (Stone, IAEA, INDC(NDS)-0833, 2021). A site's number counts its element's sites in the structure's order.", "The remaining notes are on the crystal's structure and ground state.", "In our tests on thirteen oxides of pentavalent V, the gap in r²SCAN was from 13% narrower than the measured one to 30% wider, and more often wider."], "caution": "The crystal's structure or ground state is in some doubt; see the notes after the results.", "values": {"sites": {"Sr": {"Vzz_1e21_V_per_m2": -10.8, "asymmetry": 0.0, "isotope": "87Sr", "quadrupole_coupling_size_MHz": 79.5, "highest_NQR_line_MHz": 13.2}, "Ti": {"Vzz_1e21_V_per_m2": -2.15, "asymmetry": 0.0, "isotope": "49Ti", "quadrupole_coupling_size_MHz": 12.8, "highest_NQR_line_MHz": 2.75}, "V": {"Vzz_1e21_V_per_m2": 0.146, "asymmetry": 0.0, "Vzz_axis": "along c (towards a neighbouring O)", "isotope": "51V", "quadrupole_coupling_size_MHz": 0.184, "highest_NQR_line_MHz": 0.039}, "O1": {"Vzz_1e21_V_per_m2": -0.087, "asymmetry": 0.0, "isotope": "17O", "quadrupole_coupling_size_MHz": 0.054, "highest_NQR_line_MHz": 0.016}, "O2": {"Vzz_1e21_V_per_m2": 3.31, "asymmetry": 0.25, "isotope": "17O", "quadrupole_coupling_size_MHz": 2.05, "highest_NQR_line_MHz": 0.607}}}, "structure": {"cell": {"a": 5.493, "c": 6.694}, "sites": [["Sr", "1a", 0, 0, 0], ["Ti", "1b", 0, 0, 0.5], ["V", "2d", "1/3", "2/3", 0.2431], ["O", "2d", "1/3", "2/3", 0.9987], ["O", "6i", 0.1599, 0.8401, 0.3207]], "relaxed_in": "r²SCAN", "starting_structure": "a calculated one from the Alexandria database"}, "ground_state": {"method": "r²SCAN", "program": "dft", "energy_above_hull_meV_per_atom": 17, "magnetic_order": "none"}, "notes_on_the_results": {"notes": ["By Löwdin's projections, V's d orbitals hold 3.27 electrons, and dxy + dx²−y² − (dxz + dyz)/2 − dz² is −0.14, with z along the axis of Vzz. These counts move charge from anions to cations, so they compare only between sites with like neighbours, and to about 0.03 electron. A positive imbalance makes Vzz more positive, but uneven p orbitals, which aren't counted, often outweigh it.", "The remaining notes are on the crystal's structure and ground state.", "The crystal lies 17 meV per atom above another structure of this formula, one built by analogy with a form of SrTiP₂O₈, in space group C2/c."]}, "run_times": {"this_property": ["r²SCAN single point with electric field gradients (12 atoms, 288 k-points): 10 s on 4 vCPUs (AMD EPYC).", "r²SCAN single point (12 atoms, 288 k-points): 13 s on 4 vCPUs (AMD EPYC).", "Together these used 92 vCPU-seconds."]}}